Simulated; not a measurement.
{"formula": "YSbS3", "space_group": "P2_1/m", "property": "self-trapping of a carrier as a small polaron", "of": {"carrier": "hole"}, "method": {"name": "r²SCAN+rVV10 supercell at one k-point, searched from several distortions in PBEsol, with the carrier's self-interaction avoided by taking its energy from an orbital of the distorted, neutral cell and its forces from a run with a twentieth of it", "program": "VASP 6.6.1, with our DFT code for the permittivities", "known_error": "In 34 cases in oxides and halides, of which only three were free holes, it agreed with measurement on whether a carrier traps itself."}, "notes": ["A starting distortion around a single atom was calculated for S and Sb, and for no other element.", "Only a few of the crystal's bonds and sites were distorted, so a trap elsewhere isn't ruled out.", "The values leave out spin–orbit coupling.", "The remaining notes are on the crystal's structure and ground state.", "Without spin–orbit coupling, a narrow gap in r²SCAN+rVV10 of a compound of Sb, Te, Hg or Tl can be too wide as well as too narrow."], "caution": "The crystal's structure or ground state is in some doubt; see the notes after the results.", "structure": {"cell": {"a": 7.529, "b": 3.992, "c": 7.664, "beta": 94.54}, "sites": [["Y", "2e", 0.0853, 0.25, 0.241], ["Sb", "2e", 0.4096, 0.25, 0.8234], ["S", "2e", 0.1298, 0.25, 0.6258], ["S", "2e", 0.462, 0.25, 0.3345], ["S", "2e", 0.8115, 0.25, 0.9727]], "relaxed_in": "r²SCAN+rVV10", "starting_structure": "a calculated one from the Alexandria database"}, "values": {"trapping_energy_eV": 0.0}, "ground_state": {"method": "r²SCAN+rVV10", "program": "our DFT code", "energy_above_hull_meV_per_atom": 32, "magnetic_order": "none"}, "notes_on_the_results": {"notes": ["The supercell has 50 atoms, and its images lie 11.0 Å apart. In that cell, at one mean-value k-point, away from Γ, VASP relaxed six starting distortions with PBEsol, in which none bound the hole, and then the likeliest of them with r²SCAN+rVV10. In r²SCAN+rVV10, at that k-point, the undistorted cell's highest filled orbital is 81% on S, 12% on Sb and 7% on Y, counting only what lies within spheres about the atoms.", "No self-trapped hole was found. From the likeliest starting structure it spread too far to count as localised in both functionals, even when the forces that it exerts on the atoms were artificially increased. So the trapping energy is given as 0. A large polaron, wider than the cell, isn't ruled out.", "The remaining notes are on the crystal's structure and ground state.", "The crystal's relaxation moved far from the starting structure.", "The crystal's strongest bonds, judged by their lengths, formed layers before its relaxation, and now form a three-dimensional network."]}, "run_times": {"this_property": ["Our DFT code, r²SCAN single point, 2 runs (10 atoms): 9 s (40 k-points) and 15 s (168 k-points) on 4 vCPUs (AMD EPYC).", "Our DFT code, r²SCAN single point with band energies (10 atoms, 40 k-points, bands at 93 k-points): 6 s on 16 vCPUs (AMD EPYC).", "Our DFT code, r²SCAN single point with band energies (10 atoms, 40 k-points, bands at 11 k-points): 7 s on 4 vCPUs (AMD EPYC).", "Our DFT code, r²SCAN DFPT Γ-point phonons, permittivity and Born charges with their ground state (10 atoms, 90 k-points, further k-points of its own for the field's response): 66 s on 16 vCPUs (Intel Xeon).", "pydefect, finite-size charge corrections: 2 s on 4 vCPUs (Intel Xeon)."]}}